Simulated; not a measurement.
{"formula": "CrIr8", "space_group": "I4/mmm", "property": "magnetic ground state among collinear orders", "method": {"name": "r²SCAN", "program": "dft", "known_error": "On metals of V to Ni other than oxides and halides in our tests, it told rightly whether a magnet has a net moment or is an antiferromagnet in 82 of 96, made strong magnets' net moments 14% too large on average, and gave moments to 13 of 22 that have no magnetic order. Its competing phases and elements may have used any of our builds. Put on one zero, their energies agreed within 0.13 meV per atom in nine of ten, but about one magnetic run in fifty ended in another state."}, "notes": ["The moments are spins alone, and a site's is that within a sphere whose radius is about 0.4 of its atom's shortest bond.", "A label such as Ir1 counts that element's sites, in the structure's order.", "The values with spin–orbit coupling rest on a further run, with no atom moved and the spins started along c. All the others leave it out.", "The polarisation is averaged over about 0.1 eV.", "Moments that are too large can reverse the polarisation's sign, as they do in iron.", "r²SCAN puts the magnetic metals Cr, Fe and Co too low in energy beside many of their compounds, so one that has been made can seem unstable, most of all where that element is among its competing phases.", "In our tests r²SCAN made most magnetic metals' net moments too large, a few by over half. A weak moment can be several times too large, and even a large one may not be real."], "caution": "Some of these results are doubtful; see the notes after them.", "values": {"magnetic_order": "ferrimagnetic", "kind_of_order_is_decided_in_this_method": true, "net_moment_μB_per_formula_unit": 0.47, "magnetisation_T": 0.043, "site_moments_μB": {"Cr": 2.04, "Ir1": -0.23, "Ir2": -0.17}, "spin_polarisation_at_fermi_level_percent": 15, "with_spin_orbit": {"sizes_of_spin_moments_μB": {"Cr": 2.06, "Ir": 0.17}, "net_spin_moment_μB_per_formula_unit": 0.76}, "without_it_on_the_same_k_points": {"sizes_of_spin_moments_μB": {"Cr": 2.06, "Ir": 0.2}, "net_spin_moment_μB_per_formula_unit": 0.54}, "list_of_orders": [{"order": "parallel spins on Cr", "energy_meV_per_magnetic_atom": 0}, {"order": "spins opposed in none of the Cr–Cr pairs at 3.82 Å and 1/4 at 6.05 Å", "energy_meV_per_magnetic_atom": 14.8}, {"order": "spins opposed in none of the Cr–Cr pairs at 3.82 Å and half at 6.05 Å", "energy_meV_per_magnetic_atom": 50}, {"order": "spins opposed in none of the Cr–Cr pairs at 3.82 Å and all at 6.05 Å", "energy_meV_per_magnetic_atom": 55}, {"order": "spins opposed in all of the Cr–Cr pairs at 3.82 Å and half at 6.05 Å", "energy_meV_per_magnetic_atom": 62}]}, "structure": {"cell": {"a": 8.122, "c": 3.822}, "sites": [["Cr", "2a", 0, 0, 0], ["Ir", "8h", 0.3368, 0.3368, 0], ["Ir", "8i", 0.3308, 0, 0]], "relaxed_in": "r²SCAN", "starting_structure": "a calculated one, made by putting other elements into a structure from the Materials Project or the Crystallography Open Database and relaxing it with the learned potential PET-OMat"}, "ground_state": {"method": "r²SCAN", "program": "dft", "energy_above_hull_meV_per_atom": 33}, "notes_on_the_results": {"notes": ["By their coarse meshes of k-points, the list's energies can be several meV off.", "The sites' moments are largely cancelled by an opposed spin that is spread over the other atoms and between them.", "This is the lowest state found from ten collinear starts. The list's distances and energies, per Cr, are from rougher runs with fewer k-points, on the structure relaxed from parallel spins. With the two compared states relaxed and with the full k-points, the best other state of short period whose large spins aren't parallel (spins opposed in none of the pairs at 3.82 Å and half at 6.05 Å) lies 27 meV per Cr higher. An order that turns over less often, as with two layers up and two down, or unevenly, as with one spin in four, lies closer to parallel spins, at +15.9 meV per Cr with the full k-points, but isn't counted as the best other state. The list leaves out the state without moments, which lies at +226."]}}